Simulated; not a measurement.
{"formula": "TlOH", "space_group": "P2_1", "property": "orbital make-up of the electronic states", "method": {"name": "r²SCAN+rVV10, with Löwdin's projections of the states", "program": "our DFT code", "known_error": "In our tests on 61 crystals, our DFT code and VASP agreed within 0.05 eV on a centre and 1 point on a share nine times in ten, but another choice of orbitals often changes a share by 10 to 60% of itself, and typically moves a centre by 0.1 eV, or by 0.3 for an early metal's d and 0.7 for a metal's p."}, "notes": ["Our DFT code projects the states on free atoms' orbitals, made orthogonal by Löwdin's method, and our own script averages over energy, so counts and shares are approximate.", "A shell's centre is the mean energy of the middle 80% of its filled states, over all its element's atoms, and its marks are the means around their 10% and 90% points. Its count includes its share of the bonds, so a formally empty shell has one too.", "What a shell has below the lowest energy that is counted, as in the 2s bands of N, O and F, is left out, so its count can be short.", "Energies are from the valence-band top, and states are counted down to −12 eV, or −17 for Tl 6s. A shell may have gaps between its marks, so its centre is a mean and needn't be a level. Weight in a distant band can pull a mark far out, and the centre too.", "The shares of the highest filled and the lowest empty state are means over any states that are degenerate with them. Those within 0.3 eV can differ, since a flatter band nearby can outweigh that state.", "The rest of the states lies in shells that aren't named, such as most elements' outer s, or in no orbital, as between the atoms.", "These states are calculated without spin–orbit coupling, which would split Tl 6p.", "The remaining notes are on the crystal's structure and ground state.", "The gap in r²SCAN+rVV10 is typically 20 to 30% too narrow, by our tests.", "With spin–orbit coupling a gap in r²SCAN+rVV10 is usually too narrow, so it needn't be nearer the real one than the gap without."], "caution": "The crystal's structure or ground state is in some doubt; see the notes after the results.", "values": {"filled_shells": {"Tl 6s": {"electrons_per_atom": 1.6, "centre_eV": -4.05, "lower_mark_eV": -6.6, "upper_mark_eV": -0.9}, "Tl 6p": {"electrons_per_atom": 0.9, "centre_eV": -3.16, "lower_mark_eV": -6.5, "upper_mark_eV": -1.0}, "O 2p": {"electrons_per_atom": 4.9, "centre_eV": -3.83, "lower_mark_eV": -6.6, "upper_mark_eV": -1.4}, "H 1s": {"electrons_per_atom": 0.3, "centre_eV": -6.24, "lower_mark_eV": -7.4, "upper_mark_eV": -4.8}}, "shares_within_0.3_eV_of_the_valence_band_top_percent": {"Tl 6s": 48, "O 2p": 38, "Tl 6p": 13, "the rest": 1}, "shares_within_0.3_eV_of_the_conduction_band_bottom_percent": {"Tl 6p": 76, "O 2p": 8, "Tl 6s": 2, "H 1s": 2, "the rest": 11}, "shares_of_the_highest_filled_state_percent": {"Tl 6s": 50, "O 2p": 39, "Tl 6p": 10, "the rest": 1}, "shares_of_the_lowest_empty_state_percent": {"Tl 6p": 78, "O 2p": 10, "H 1s": 1, "Tl 6s": 1, "the rest": 11}}, "structure": {"cell": {"a": 3.596, "b": 5.452, "c": 4.885, "beta": 90.96}, "sites": [["Tl", "2a", 0.2425, 0, 0.311], ["O", "2a", 0.2612, 0.6505, 1.0006], ["H", "2a", 0.2772, 0.5155, 0.1289]], "relaxed_in": "r²SCAN+rVV10", "starting_structure": "a calculated one from the Alexandria database"}, "ground_state": {"method": "r²SCAN+rVV10", "program": "our DFT code", "energy_above_hull_meV_per_atom": 0, "magnetic_order": "none"}, "notes_on_the_results": {"notes": ["The remaining notes are on the crystal's structure and ground state.", "The crystal's relaxation moved far from the starting structure."]}, "run_times": {"this_property": ["Our DFT code, r²SCAN+rVV10 single point with density of states (6 atoms, 175 k-points, 1,920-point k-mesh for the density of states): 13 s on 16 vCPUs (AMD EPYC)."]}}